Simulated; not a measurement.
{"formula": "C15H13Cl2N3O5", "space_group": "Cc", "property": "Bader charges", "method": {"name": "r²SCAN+rVV10, with Bader's analysis of the density", "program": "our DFT code", "known_error": "In our tests on over 100 crystals, our DFT code's and VASP's mean charges of an element differed by 0.01 e in the median, and by about 0.3 e at most, in perchlorates, where our DFT code's match a calculation with all the electrons."}, "notes": ["Sites are numbered by element in the order of the structure's list, and are given only where an element's atoms differ by 0.05 e or more.", "A Bader charge is not an oxidation state: in a salt it's usually smaller, and in an alloy it also counts how the atoms share the space.", "Our own script averages the atoms' charges, and gives any maximum of the density on a bond between two like atoms of a non-metal or metalloid to those atoms.", "The remaining notes are on the crystal's structure and ground state.", "In a crystal of molecules, the gap in r²SCAN+rVV10 was typically 35 to 45% narrower than by G₀W₀ in our tests."], "structure": {"cell": {"a": 9.93, "b": 20.905, "c": 7.343, "beta": 91.22}, "sites": [["C", "4a", 0, 0.0125, 0], ["C", "4a", 0.0208, 0.1884, 0.7683], ["C", "4a", 0.0708, 0.4299, 0.7703], ["C", "4a", 0.1792, 0.3561, 0.5647], ["C", "4a", 0.26, 0.1614, 0.3999], ["C", "4a", 0.2689, 0.1071, 0.5081], ["C", "4a", 0.2814, 0.4609, 0.6286], ["C", "4a", 0.2855, 0.2805, 0.3443], ["C", "4a", 0.2897, 0.3414, 0.4514], ["C", "4a", 0.3059, 0.2211, 0.4597], ["C", "4a", 0.3292, 0.1126, 0.6794], ["C", "4a", 0.3688, 0.2237, 0.6311], ["C", "4a", 0.3819, 0.1702, 0.7418], ["C", "4a", 0.391, 0.2835, 0.1965], ["C", "4a", 0.3931, 0.3841, 0.4406], ["H", "4a", 0.0161, 0.007, 0.855], ["H", "4a", 0.0611, 0.2198, 0.8752], ["H", "4a", 0.0635, 0.3921, 0.8714], ["H", "4a", 0.0929, 0.0294, 0.0657], ["H", "4a", 0.0946, 0.1832, 0.6628], ["H", "4a", 0.0912, 0.4756, 0.8348], ["H", "4a", 0.1864, 0.2764, 0.2774], ["H", "4a", 0.2284, 0.0621, 0.4598], ["H", "4a", 0.4064, 0.2695, 0.6801], ["H", "4a", 0.4128, 0.2362, 0.1419], ["H", "4a", 0.432, 0.1729, 0.8741], ["H", "4a", 0.4688, 0.4673, 0.0577], ["H", "4a", 0.477, 0.0679, 0.1909], ["O", "4a", 0.0032, 0.1248, 0.8427], ["O", "4a", 0.0828, 0.3198, 0.5872], ["O", "4a", 0.2211, 0.3112, 0.9832], ["O", "4a", 0.2749, 0.4855, 0.1938], ["O", "4a", 0.4166, 0.3544, 0.949], ["N", "4a", 0.1823, 0.4154, 0.651], ["N", "4a", 0.3378, 0.3205, 0.0306], ["N", "4a", 0.3918, 0.4415, 0.5286], ["Cl", "4a", 0.1869, 0.153, 0.1842], ["Cl", "4a", 0.3368, 0.0459, 0.8193]], "relaxed_in": "r²SCAN+rVV10", "starting_structure": "a measured one from the Crystallography Open Database"}, "values": {"mean_charges_e": {"C": 0.4, "H": 0.09, "O": -0.92, "N": -0.7, "Cl": -0.24}, "charges_of_unlike_sites_e": {"C1": 0.31, "C2": 0.44, "C3": 0.32, "C4": 1.41, "C5": 0.04, "C6": 0.06, "C7": 1.95, "C8": 0.08, "C9": 0.07, "C10": 0.02, "C11": 0.04, "C12": -0.02, "C13": 0.01, "C14": 0.2, "C15": 1.06, "H1": 0.06, "H2": 0.09, "H3": 0.08, "H4": 0.05, "H5": 0.11, "H6": 0.09, "H7": 0.09, "H8": 0.09, "H9": 0.08, "H10": 0.16, "H11": 0.13, "H12": 0.11, "H13": 0.05, "O1": -1.15, "O2": -1.25, "O3": -0.48, "O4": -1.24, "O5": -0.48, "N1": -1.28, "N2": 0.46, "N3": -1.28}, "mean_basin_volumes_Å3": {"C": 8.5, "H": 5.8, "O": 16.3, "N": 9.9, "Cl": 29.7}}, "ground_state": {"method": "r²SCAN+rVV10", "program": "our DFT code", "energy_above_hull_meV_per_atom": 345, "magnetic_order": "none"}, "run_times": {"this_property": ["Our DFT code, r²SCAN+rVV10 single point with Bader charges (76 atoms, 48 k-points): 40 s on 16 vCPUs (AMD EPYC)."]}}